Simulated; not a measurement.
{"formula": "Cu2InAlS4", "space_group": "I-4", "property": "electronic permittivity and Born charges", "method": {"name": "HSE06 perturbation theory, with the ions held, on the structure from r²SCAN", "program": "dft", "known_error": "In our tests of HSE06 on 19 crystals without moments, the electronic permittivity was typically 2% from the measured one, and at worst 35% too low."}, "notes": ["Those differ slightly, which adds to the error of any difference between the runs, and can by itself fail a check.", "The indices and the reflectance, at normal incidence, hold well below the gap and above the vibrations, and the polarisability is by Clausius and Mossotti's relation. A single permittivity is a mean over directions, and the single index and the reflectance follow from the mean electronic permittivity. The principal indices are listed lowest first, and the birefringence is their spread.", "Tensors have x along a and y in the plane of a and b, and a Born tensor is that of the atom at its site's listed position, with a row for each direction of the field. An element's sites are numbered in the structure's order.", "The structure's stability wasn't tested in HSE06.", "The remaining notes are on the crystal's structure and ground state.", "r²SCAN puts Cu's and Ag's filled d levels too high, so such a compound's gap is typically 0.6 to 1.1 eV too narrow, and can close."], "caution": "Some of these results are doubtful; see the notes after them.", "values": {"electronic_permittivity": 6.09, "refractive_index": 2.47, "principal_refractive_indices": [2.463, 2.47, 2.47], "birefringence": 0.007, "reflectance_below_the_gap": 0.179, "electronic_polarisability_Å3_per_formula_unit": 23.7, "electronic_permittivity_tensor": [[6.1, 0, 0], [0, 6.1, 0], [0, 0, 6.07]], "born_charges_e": [{"site": "Cu1", "mean": 0.76, "tensor": [[0.73, 0.06, 0], [-0.06, 0.73, 0], [0, 0, 0.81]]}, {"site": "Cu2", "mean": 0.79, "tensor": [[0.83, -0.03, 0], [0.03, 0.83, 0], [0, 0, 0.7]]}, {"site": "In", "mean": 2.92, "tensor": [[2.86, 0.01, 0], [-0.01, 2.86, 0], [0, 0, 3.04]]}, {"site": "Al", "mean": 2.6, "tensor": [[2.55, -0.33, 0], [0.33, 2.55, 0], [0, 0, 2.69]]}, {"site": "S", "mean": -1.76, "tensor": [[-1.85, 0.12, -0.62], [-0.03, -1.64, 0.04], [-0.57, 0.13, -1.81]]}]}, "structure": {"cell": {"a": 5.406, "c": 10.805}, "sites": [["Cu", "2a", 0, 0, 0], ["Cu", "2c", 0, 0.5, 0.25], ["In", "2b", 0, 0, 0.5], ["Al", "2d", 0, 0.5, 0.75], ["S", "8g", 0.2319, 0.2399, 0.8674]], "relaxed_in": "r²SCAN", "starting_structure": "a calculated one from the Materials Project"}, "ground_state": {"method": "r²SCAN", "program": "dft", "energy_above_hull_meV_per_atom": 5, "magnetic_order": "none"}, "notes_on_the_results": {"notes": ["The field's k-mesh was a little too coarse. So HSE06's response is corrected by two thirds of the change that r²SCAN shows from that mesh to a converged one, since HSE06's electronic permittivity changed by about that share in our tests. Uncorrected, the mean electronic permittivity is 5.93.", "Where the gap without exact exchange is narrow or closed, as it is here, HSE06's electronic permittivity can be far off."]}, "run_times": {"this_property": ["HSE06 single point (8 atoms, 4×4×4 k-mesh): 23 s on 16 vCPUs (AMD EPYC).", "HSE06 DFPT permittivity and Born charges with their ground state (8 atoms, 4×4×4 k-mesh): 5.8 min on 16 vCPUs (AMD EPYC).", "r²SCAN DFPT permittivity and Born charges with their ground state (8 atoms, 4×4×4 k-mesh): 98 s on 4 vCPUs (AMD EPYC).", "r²SCAN DFPT permittivity and Born charges with their ground state (8 atoms, 128 k-points, further k-points of its own for the field's response): 34 s on 16 vCPUs (AMD EPYC).", "Together these used 1.9 vCPU-hours."]}}